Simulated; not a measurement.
{"formula": "SrNi3(CO3)4", "space_group": "R32", "property": "effective masses", "method": {"name": "r²SCAN+U without spin–orbit coupling or phonons, as the bare bands' conductivity masses, averaged over each edge's carriers at 300 K", "program": "The DFT code and BoltzTraP2 26.3.1"}, "notes": ["A carrier's mass is the harmonic mean over directions.", "The distance to the next band is the least at one k-point, among the states within 0.1 eV of the edge.", "The masses are averaged over magnetic domains.", "A density-of-states mass is that of one band with both spins which would hold as many carriers.", "The moments are held in their order, which a real crystal may have lost at 300 K. Another order, even of nearly the same energy, can halve or double a heavy mass.", "These masses can depend strongly on the U, and with the same U two codes differed by a quarter in one of our tests. Real carriers in such a crystal may hop as small polarons, which are left out.", "Coordinates of k are in the reciprocal axes of the conventional cell.", "The remaining notes are on the crystal's structure and ground state.", "In our tests on oxides of divalent Mn or Ni, the gap in r²SCAN with a U was mostly too narrow, by up to 1.8 eV.", "r²SCAN+U can choose the wrong magnetic order, or give one to a crystal that really has none."], "caution": "Some of these results are doubtful; see the notes after them.", "structure": {"cell": {"a": 9.537, "c": 7.835}, "sites": [["Sr", "3a", 0, 0, 0], ["Ni", "9d", 0.5462, 0, 0], ["C", "3b", 0, 0, 0.5], ["C", "9e", 0.4515, 0, 0.5], ["O", "9e", 0.588, 0, 0.5], ["O", "9e", 0.8648, 0, 0.5], ["O", "18f", 0.0123, 0.2118, 0.1899]], "relaxed_in": "r²SCAN+U (U = 2.4 eV on Ni)", "starting_structure": "a calculated one from the Alexandria database"}, "values": {"electron_mass_mₑ": 8.2, "electron_masses_by_direction_mₑ": {"in the ab plane": 6.5, "along c": 18}, "electron_density_of_states_mass_mₑ": 7.1, "effective_density_of_conduction_states_at_300_K_per_cm3": 4.7e+20, "conduction_bottom_at": "zone-boundary point k = (0, 1, 0.5)", "distance_to_the_next_conduction_band_of_its_spin_eV": 0.05, "distance_to_the_conduction_bottom_of_the_other_spin_eV": 0.15, "hole_mass_mₑ": 2.8, "hole_masses_by_direction_mₑ": {"in the ab plane": 2.2, "along c": 5.7}, "hole_density_of_states_mass_mₑ": 2.2, "effective_density_of_valence_states_at_300_K_per_cm3": 8.1e+19, "valence_top_at": "zone-boundary point k = (0.5, 0.5, 0)", "distance_to_the_next_valence_band_of_its_spin_eV": 0.11, "distance_to_the_valence_top_of_the_other_spin_eV": 0.21}, "ground_state": {"method": "r²SCAN+U", "program": "dft", "energy_above_hull_meV_per_atom": 37, "magnetic_order": "ferrimagnetic", "kind_of_order_is_decided_in_this_method": false}, "notes_on_the_results": {"notes": ["The remaining notes are on the crystal's structure and ground state.", "The magnetic order is undecided, since the lowest states are too close to rank with confidence.", "The gap depends on the order: in r²SCAN+U and on the same k-points, another state, with opposed spins and no net moment, has a gap that is 0.06 eV wider."], "on_the_method": {"known_error": "We have no test on magnets or on bands as narrow as its electrons', whose masses depend strongly on the functional and the U, and whose real carriers often hop as small polarons."}}, "run_times": {"this_property": ["r²SCAN+U single point with band energies, 6 runs (20 atoms, 6×6×6 k-mesh, spin-polarised): from 31 s (bands at 1 k-point) to 75 s (bands at 320 k-points) on 16 vCPUs (AMD EPYC), summing to 5.6 min.", "BoltzTraP2, band interpolation and Boltzmann transport (20 atoms, 11 bands, 436 irreducible k-points): 11 s on 4 vCPUs (Intel Xeon).", "Together these used 91 vCPU-minutes."]}}